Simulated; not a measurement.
{"formula": "Na6HF5", "space_group": "C2/m", "property": "band gap", "method": {"name": "HSE06, without phonons or spin–orbit coupling, but for the values that name the coupling", "program": "dft"}, "notes": ["Coordinates of k are in the reciprocal axes of the conventional cell."], "values": {"band_gap_eV": 6.81, "gap_type": "indirect", "valence_top_at": "zone-boundary point k = (0, 1, 0.5)", "conduction_bottom_at": "zone-boundary point k = (0, 0, 0.5)", "least_direct_gap_eV": 6.96, "least_direct_gap_at": "zone-boundary point k = (0, 0, 0.5)", "band_gap_with_spin_orbit_eV": 6.81}, "structure": {"cell": {"a": 5.659, "b": 9.801, "c": 5.659, "beta": 109.49}, "sites": [["Na", "4i", 0.2527, 0, 0.7472], ["Na", "8j", 0.2478, 0.3316, 0.7488], ["H", "2a", 0, 0, 0], ["F", "2d", 0, 0.5, 0.5], ["F", "4g", 0, 0.3334, 0], ["F", "4h", 0, 0.1669, 0.5]], "relaxed_in": "r²SCAN", "starting_structure": "a calculated one from the Alexandria database"}, "ground_state": {"method": "r²SCAN", "program": "dft", "energy_above_hull_meV_per_atom": 3, "band_gap_eV": 6.0, "magnetic_order": "none"}, "notes_on_the_results": {"notes": ["Spin–orbit coupling doesn't change the gap in r²SCAN on this structure, and so is taken not to change HSE06's."], "on_the_method": {"known_error": "In our tests on 19 halides to which it gave over 6 eV, HSE06 was 2 eV narrower than the measured gap on average."}}, "run_times": {"this_property": ["HSE06 single point with band energies (12 atoms, 36 k-points, bands at 4 k-points): 14 s on 16 vCPUs (AMD EPYC).", "r²SCAN+SOC single point with band energies (12 atoms, 4×4×4 k-mesh, with a search for the band edges over many further k-points): 7 s on 16 vCPUs (AMD EPYC).", "Together these used 5.6 vCPU-minutes.", "Of these, the runs added for a study of the band edges with spin–orbit coupling (methods run: r²SCAN+SOC) used 1.9 vCPU-minutes.", "A calculation may also rest on runs that weren't added for it."]}}